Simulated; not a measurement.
{"formula": "YW2MoO8", "space_group": "P2/c", "property": "altermagnetism and spin splitting", "method": {"name": "r²SCAN+U (U = 3 eV on W and 2.7 eV on Mo)", "program": "dft", "known_error": "Its classing of a given order agreed with a second analysis for all 137 antiferromagnets in our tests, so it is as sure as the calculated order and structure."}, "notes": ["These values belong to the calculated collinear order, which may well not be the real one, and another order would have others.", "The values leave out spin–orbit coupling.", "The remaining notes are on the crystal's structure and ground state.", "The gap in r²SCAN+U may be too narrow, but a U on Mo or W can also open a gap in a crystal that is really a metal.", "The magnetic orders were compared without spin–orbit coupling, which is strong on W, and can change which is lowest.", "r²SCAN+U can choose the wrong magnetic order, or give one to a crystal that really has none."], "caution": "The crystal's structure or ground state is in some doubt; see the notes after the results.", "structure": {"cell": {"a": 5.288, "b": 5.681, "c": 10.953, "beta": 116.24}, "sites": [["Y", "2e", 0, 0.1771, 0.25], ["W", "4g", 0.2418, 0.3391, 0.9959], ["Mo", "2f", 0.5, 0.834, 0.25], ["O", "4g", 0.1699, 0.3991, 0.6131], ["O", "4g", 0.2487, 0.1208, 0.1239], ["O", "4g", 0.271, 0.1363, 0.8631], ["O", "4g", 0.3282, 0.3861, 0.4073]], "relaxed_in": "r²SCAN+U (U = 3 eV on W and 2.7 eV on Mo)", "starting_structure": "a calculated one from the Materials Project"}, "values": {"is_altermagnet": false, "largest_spin_moment_within_a_sphere_μB": 1.7, "best_other_order_less_best_altermagnet_meV_per_magnetic_atom": -9.3}, "ground_state": {"method": "r²SCAN+U", "program": "dft", "energy_above_hull_meV_per_atom": 63, "magnetic_order": "antiferromagnetic", "kind_of_order_is_decided_in_this_method": false}, "notes_on_the_results": {"notes": ["In the calculated order, spins are parallel out to 3.18 Å, and opposed in all of the W–W pairs at 3.25 Å and in all of the Mo–W pairs at 3.65 Å. The real crystal's pattern can be another.", "It isn't an altermagnet, since a translation takes one spin's atoms to the other's, which makes the two spins' bands the same at every k-point. Of the orders that were searched, the best altermagnet lies 9.3 meV per W or Mo atom higher. That compares the best order of each sort on the structure and k-points of the search's rougher runs, and so leaves out what each gains by relaxing.", "The remaining notes are on the crystal's structure and ground state.", "Learned potentials relaxed some other structures of this formula and put them higher, and DFT didn't calculate them, so one may still be lower.", "A U works against bonds between atoms of Mo or W, and favours moments in their place. In this crystal, atoms of Mo or W have moments, and their polyhedra share edges or faces. Not all such neighbours really bond. But if these do, their moments, their couplings and the gap may be false, and a form with shorter bonds may be more stable. An oxide may also seem much more stable than it is: of 36 with such moments, the U lowered the energy above the hull in 28, and by over 100 meV per atom in 11."]}}